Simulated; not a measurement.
{"formula": "SrAgBiS3", "space_group": "P2_1/m", "property": "band gap under pressure", "method": {"name": "r²SCAN+rVV10, from cells of slightly less and more volume with the shape and atoms relaxed, at 0 K", "program": "dft", "known_error": "In our tests of r²SCAN on nine mostly stiff crystals without moments, the gap's dE/d ln V was on average 1.0 eV from the measured one and its dE/dP 7 meV per GPa, though a soft crystal's error per GPa can be many times that."}, "notes": ["The slopes leave out spin–orbit coupling, which can change them.", "The remaining notes are on the crystal's structure and ground state.", "r²SCAN+rVV10 puts Cu's and Ag's filled d levels too high, so such a compound's gap is typically 0.6 to 1.1 eV too narrow, and can close.", "With spin–orbit coupling a gap in r²SCAN+rVV10 is usually too narrow, so it needn't be nearer the real one than the gap without."], "caution": "Some of these results are doubtful; see the notes after them.", "structure": {"cell": {"a": 8.283, "b": 4.062, "c": 8.935, "beta": 103.72}, "sites": [["Ag", "2e", 0.0939, 0.25, 0.0869], ["Sr", "2e", 0.193, 0.25, 0.7397], ["Bi", "2e", 0.6734, 0.25, 0.6624], ["S", "2e", 0.0985, 0.25, 0.3774], ["S", "2e", 0.5682, 0.25, 0.3445], ["S", "2e", 0.7528, 0.25, 0.9973]], "relaxed_in": "r²SCAN+rVV10", "starting_structure": "a calculated one from the Alexandria database"}, "values": {"gap_slope_with_pressure_meV_per_GPa": null, "gap_slope_with_log_volume_eV": null, "least_direct_gap_slope_with_log_volume_eV": -2.76, "hydrostatic_bulk_modulus_GPa": 50.9}, "ground_state": {"method": "r²SCAN+rVV10", "program": "dft", "energy_above_hull_meV_per_atom": 41, "band_gap_eV": 1.46, "band_gap_with_spin_orbit_eV": 0.83, "magnetic_order": "none"}, "notes_on_the_results": {"notes": ["With 2% less and more volume (steps of 0.02 in ln V), and the shape and atoms relaxed, the pressure changes by +1.07 and −0.97 GPa, which is a bulk modulus of 50.9 GPa. Each 1% of volume changes a by 0.56%, b by 0.21% and c by 0.21%, and the angles too.", "The r²SCAN+rVV10 gap changes by +41 meV when squeezed and by −51 meV when stretched. Those make no single slope. The squeezed side alone gives a dE/d ln V of −2.07 eV and the stretched side −2.53, and neither counts as a result.", "The least direct gap changes by +51 meV when squeezed and by −59 meV when stretched, so its dE/d ln V is −2.76 eV and its dE/dP is 54.2 meV per GPa."]}, "run_times": {"this_property": ["r²SCAN+rVV10 relaxation in a fixed cell, 9 runs (12 atoms, 144 k-points): from 12 s (2 steps) to 29 s (7 steps) on 16 vCPUs (AMD EPYC), summing to 2.8 min.", "r²SCAN+rVV10 single point with band energies, 3 runs (12 atoms, 36 k-points): from 9 s (bands at 63 k-points) to 10 s (bands at 47 k-points) on 16 vCPUs (AMD EPYC), summing to 29 s.", "Together these used 53 vCPU-minutes."]}}